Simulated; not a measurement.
{"formula": "ZrIrZnAl", "space_group": "F-43m", "property": "spin–orbit splittings at the band edges", "method": {"name": "r²SCAN with spin–orbit coupling", "program": "dft", "known_error": "In our tests on 11 semiconductors with no atom heavier than tellurium, r²SCAN's split-off energies were typically 5% under the measured ones (in Carrier and Wei, arXiv:cond-mat/0403409), while its gaps are usually too narrow, and its spin splittings have had only one test against measurement (Sakano et al., arXiv:1205.3005)."}, "notes": ["The bands, and so the gap, were made self-consistent with spin–orbit coupling, with no atom moved.", "Coordinates of k are in the reciprocal axes of the conventional cell.", "The remaining notes are on the crystal's structure and ground state.", "In an intermetallic compound, boride, carbide or silicide of a transition metal, the gap in r²SCAN can be too wide as well as too narrow."], "caution": "Some of these results are doubtful; see the notes after them.", "values": {"r²SCAN_gap_without_the_coupling_eV": 0.12, "r²SCAN_gap_with_the_coupling_eV": 0.15, "valence_top_at": "L", "conduction_bottom_at": "near k = (0.99, 0.01, 0.01)", "valence_spin_splitting_meV": 0, "valence_spin_splitting_coefficient_α_eV_Å": "under 0.05", "conduction_spin_splitting_meV": 8, "conduction_spin_splitting_coefficient_α_eV_Å": 0.2}, "structure": {"cell": {"a": 6.339}, "sites": [["Zr", "4a", 0, 0, 0], ["Ir", "4c", 0.25, 0.25, 0.25], ["Zn", "4d", 0.75, 0.75, 0.75], ["Al", "4b", 0.5, 0.5, 0.5]], "relaxed_in": "r²SCAN", "starting_structure": "a calculated one from the Alexandria database"}, "ground_state": {"method": "r²SCAN", "program": "dft", "energy_above_hull_meV_per_atom": 75, "magnetic_order": "none"}, "notes_on_the_results": {"notes": ["r²SCAN's gap with the coupling, 0.15 eV, is well under HSE06's with spin–orbit coupling, 0.42, which can make the spin splittings many times too large.", "Without the coupling, neither edge is a threefold level that lies clear of the other bands, so no split-off energy is given.", "Spins at the valence edge: the band's two branches lie within 1 meV of each other. Near L they have no splitting that is linear in k, or one with a coefficient under 0.05 eV Å. The fit gives about 0.020, which is too small to be resolved here.", "Spins at the conduction edge: the band's two branches lie 7.6 meV apart. The edge lies 0.024 Å⁻¹ from X, where time reversal makes them meet, and 1.4 meV lower than the band there. Near X they part by 2αk, with a linear coefficient α of 0.20 eV Å across [1 0 0] and next to nothing along it. The spins turn the opposite way to k as k goes round the point, in Dresselhaus's pattern. Their component along any one axis makes up at most 50% of their squared length, with each direction of k weighted by its splitting squared. The points that are equivalent to it, or nearly, have other axes, and over them all the share is 33%. Rashba's pattern makes up 0% of the spins' squared length, with the same weights."]}, "run_times": {"this_property": ["r²SCAN+SOC single point with band energies (4 atoms, 6×6×6 k-mesh, with a search for the band edges over many further k-points): 11 s on 4 vCPUs (AMD EPYC)."]}}